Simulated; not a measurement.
{"series": "Ions by the loss of Cp from HfCp(OH)ₙ, in the gas", "what_changes": "the number of OH ligands, n", "about": "These values are gathered from the members' own records, and the series may have further members that aren't given here. A pair of members is compared in the methods that have both. The methods disagree on it if two put it in opposite orders, each by more than any stated margin, and it's otherwise too close to tell if one is within that margin. Signs are counted likewise. A percentage is null where the mean size is within the margin. Agreement between methods doesn't show that they're right.", "quantities": [{"quantity": "the threshold at 0 K of dissociative attachment, with the electron on what is lost, in eV", "methods_and_checks": ["A threshold is the least energy that an electron has to bring for the parts at rest, with no barrier or resonance calculated, and a negative one means that the step gives out energy. Single points in PySCF, in a triple-zeta basis with diffuse functions (quadruple zeta for CCSD(T)), on ωB97X-D3(BJ) structures, with a shared spin–orbit shift and, unless the value is vertical, zero-point energy. A member may never have been made. Each ion has the lowest form that any start reached. Other isomers weren't searched for, and may lie lower. Thresholds of attachment aren't checked against measurements."], "members": [{"member": "e⁻ + HfCp → Hf + Cp⁻", "note": "In the reference determinant of CCSD(T), HfCp is a mixture of spins (⟨S²⟩ is 0.97, against 0.75 for a pure doublet), which makes CCSD(T) and B2GP-PLYP-D3(BJ) less sure. One determinant may give only part of the spin–orbit lowering of the free Hf, so thresholds that produce it may be too high.", "ωB97M-V": 2.42, "PBE0-D3(BJ)": 2.54, "r²SCAN-D4": 2.57, "B2GP-PLYP-D3(BJ)": 2.48, "CCSD(T)": 2.56}, {"member": "e⁻ + HfCp(OH) → Hf(OH) + Cp⁻", "note": "In ωB97M-V, HfCp(OH) is a mixture of spins (⟨S²⟩ is 0.31, against 0.00 for a pure singlet), and no energy is corrected for that.", "ωB97M-V": 2.53, "PBE0-D3(BJ)": 2.59, "r²SCAN-D4": 2.65, "B2GP-PLYP-D3(BJ)": 2.59, "CCSD(T)": 2.46}, {"member": "e⁻ + HfCp(OH)2 → Hf(OH)2 + Cp⁻", "ωB97M-V": 2.36, "PBE0-D3(BJ)": 2.58, "r²SCAN-D4": 2.89, "B2GP-PLYP-D3(BJ)": 2.49, "CCSD(T)": 2.31}, {"member": "e⁻ + HfCp(OH)3 → Hf(OH)3 + Cp⁻", "ωB97M-V": 2.4, "PBE0-D3(BJ)": 2.29, "r²SCAN-D4": 2.27, "B2GP-PLYP-D3(BJ)": 2.41}], "agreement": {"margin": 0.05, "all methods": {"on_each_member's_sign": {"agree": 4, "disagree": 0}, "on_each_pair's_order": {"agree": 1, "disagree": 3, "too_close_to_tell": 2}}, "PBE0-D3(BJ) against ωB97M-V": {"on_each_member's_sign": {"agree": 4, "disagree": 0}, "on_each_pair's_order": {"agree": 1, "disagree": 0, "too_close_to_tell": 5}, "mean_difference": 0.0725, "mean_absolute_difference_as_percent_of_the_mean_size": 5.3, "mean_absolute_difference_in_changes_between_members_as_percent_of_their_mean_size": 198.1}, "r²SCAN-D4 against ωB97M-V": {"on_each_member's_sign": {"agree": 4, "disagree": 0}, "on_each_pair's_order": {"agree": 2, "disagree": 2, "too_close_to_tell": 2}, "mean_difference": 0.168, "mean_absolute_difference_as_percent_of_the_mean_size": 9.6, "mean_absolute_difference_in_changes_between_members_as_percent_of_their_mean_size": 379.2}, "B2GP-PLYP-D3(BJ) against ωB97M-V": {"on_each_member's_sign": {"agree": 4, "disagree": 0}, "on_each_pair's_order": {"agree": 3, "disagree": 0, "too_close_to_tell": 3}, "mean_difference": 0.065, "mean_absolute_difference_as_percent_of_the_mean_size": 2.7, "mean_absolute_difference_in_changes_between_members_as_percent_of_their_mean_size": 67.9}, "CCSD(T) against ωB97M-V": {"on_each_member's_sign": {"agree": 3, "disagree": 0}, "on_each_pair's_order": {"agree": 2, "disagree": 1}, "mean_difference": 0.00667, "mean_absolute_difference_as_percent_of_the_mean_size": 3.6, "mean_absolute_difference_in_changes_between_members_as_percent_of_their_mean_size": 123.5}}}, {"quantity": "the threshold at 0 K of dissociative ionisation, in eV", "methods_and_checks": ["A threshold is the least energy that an electron has to bring for the parts at rest, with no barrier or resonance calculated, and a negative one means that the step gives out energy. Single points in PySCF, in a triple-zeta basis with diffuse functions (quadruple zeta for CCSD(T)), on ωB97X-D3(BJ) structures, with a shared spin–orbit shift and, unless the value is vertical, zero-point energy. A member may never have been made. Each ion has the lowest form that any start reached. Other isomers weren't searched for, and may lie lower. The check that follows covers only the members that are marked as within it. On 16 measured thresholds of dissociative ionisation (of halomethanes, three hydrides and three carbonyls), ωB97M-V is off by a mean of 0.25 eV (2.1%), which passes the limit of 3% that was set beforehand, as do its trends."], "members": [{"member": "e⁻ + HfCp → Hf⁺ + Cp + 2 e⁻", "note": "In the reference determinant of CCSD(T), HfCp is a mixture of spins (⟨S²⟩ is 0.97, against 0.75 for a pure doublet), which makes CCSD(T) and B2GP-PLYP-D3(BJ) less sure. In ωB97M-V, Hf⁺ is a mixture of spins (⟨S²⟩ is 0.91, against 0.75 for a pure doublet), and no energy is corrected for that. Its own record has more doubts.", "ωB97M-V": 10.66, "PBE0-D3(BJ)": 10.84, "r²SCAN-D4": 10.8, "B2GP-PLYP-D3(BJ)": 10.81, "CCSD(T)": 10.8}, {"member": "e⁻ + HfCp(OH) → Hf(OH)⁺ + Cp + 2 e⁻", "note": "In ωB97M-V, HfCp(OH) is a mixture of spins (⟨S²⟩ is 0.31, against 0.00 for a pure singlet), and no energy is corrected for that. In ωB97M-V, Hf(OH)⁺ is a mixture of spins (⟨S²⟩ is 0.22, against 0.00 for a pure singlet), and no energy is corrected for that.", "ωB97M-V": 10.73, "PBE0-D3(BJ)": 10.75, "r²SCAN-D4": 10.72, "B2GP-PLYP-D3(BJ)": 10.86, "CCSD(T)": 10.77}, {"member": "e⁻ + HfCp(OH)2 → Hf(OH)2⁺ + Cp + 2 e⁻", "ωB97M-V": 10.81, "PBE0-D3(BJ)": 10.69, "r²SCAN-D4": 10.68, "B2GP-PLYP-D3(BJ)": 10.87, "CCSD(T)": 10.85}, {"member": "e⁻ + HfCp(OH)3 → Hf(OH)3⁺ + Cp + 2 e⁻", "ωB97M-V": 10.56, "PBE0-D3(BJ)": 10.44, "r²SCAN-D4": 10.41, "B2GP-PLYP-D3(BJ)": 10.67}], "agreement": {"margin": 0.05, "all methods": {"on_each_member's_sign": {"agree": 4, "disagree": 0}, "on_each_pair's_order": {"agree": 3, "disagree": 3}}, "PBE0-D3(BJ) against ωB97M-V": {"on_each_member's_sign": {"agree": 4, "disagree": 0}, "on_each_pair's_order": {"agree": 3, "disagree": 3}, "mean_difference": -0.01, "mean_absolute_difference_as_percent_of_the_mean_size": 1.0, "mean_absolute_difference_in_changes_between_members_as_percent_of_their_mean_size": 126.8}, "r²SCAN-D4 against ωB97M-V": {"on_each_member's_sign": {"agree": 4, "disagree": 0}, "on_each_pair's_order": {"agree": 3, "disagree": 2, "too_close_to_tell": 1}, "mean_difference": -0.0375, "mean_absolute_difference_as_percent_of_the_mean_size": 1.0, "mean_absolute_difference_in_changes_between_members_as_percent_of_their_mean_size": 120.7}, "B2GP-PLYP-D3(BJ) against ωB97M-V": {"on_each_member's_sign": {"agree": 4, "disagree": 0}, "on_each_pair's_order": {"agree": 4, "disagree": 0, "too_close_to_tell": 2}, "mean_difference": 0.112, "mean_absolute_difference_as_percent_of_the_mean_size": 1.1, "mean_absolute_difference_in_changes_between_members_as_percent_of_their_mean_size": 35.4}, "CCSD(T) against ωB97M-V": {"on_each_member's_sign": {"agree": 3, "disagree": 0}, "on_each_pair's_order": {"agree": 1, "disagree": 0, "too_close_to_tell": 2}, "mean_difference": 0.0733, "mean_absolute_difference_as_percent_of_the_mean_size": 0.7, "mean_absolute_difference_in_changes_between_members_as_percent_of_their_mean_size": 66.7}}}, {"quantity": "the threshold at 0 K of dissociative attachment, with the electron on what remains, in eV", "methods_and_checks": ["A threshold is the least energy that an electron has to bring for the parts at rest, with no barrier or resonance calculated, and a negative one means that the step gives out energy. Single points in PySCF, in a triple-zeta basis with diffuse functions (quadruple zeta for CCSD(T)), on ωB97X-D3(BJ) structures, with a shared spin–orbit shift and, unless the value is vertical, zero-point energy. A member may never have been made. Each ion has the lowest form that any start reached. Other isomers weren't searched for, and may lie lower. Thresholds of attachment aren't checked against measurements."], "members": [{"member": "e⁻ + HfCp(OH) → Hf(OH)⁻ + Cp", "note": "In ωB97M-V, HfCp(OH) is a mixture of spins (⟨S²⟩ is 0.31, against 0.00 for a pure singlet), and no energy is corrected for that. In ωB97M-V, Hf(OH)⁻ slid away from the electronic state that it started in.", "ωB97M-V": 4.47, "PBE0-D3(BJ)": 4.24, "r²SCAN-D4": 4.15, "B2GP-PLYP-D3(BJ)": 4.54, "CCSD(T)": 4.32}, {"member": "e⁻ + HfCp(OH)2 → Hf(OH)2⁻ + Cp", "ωB97M-V": 4.04, "PBE0-D3(BJ)": 4.06, "r²SCAN-D4": 4.09, "B2GP-PLYP-D3(BJ)": 4.18, "CCSD(T)": 3.97}, {"member": "e⁻ + HfCp(OH)3 → Hf(OH)3⁻ + Cp", "ωB97M-V": 3.74, "PBE0-D3(BJ)": 3.6, "r²SCAN-D4": 3.62, "B2GP-PLYP-D3(BJ)": 3.79}], "agreement": {"margin": 0.05, "all methods": {"on_each_member's_sign": {"agree": 3, "disagree": 0}, "on_each_pair's_order": {"agree": 3, "disagree": 0}}, "PBE0-D3(BJ) against ωB97M-V": {"on_each_member's_sign": {"agree": 3, "disagree": 0}, "on_each_pair's_order": {"agree": 3, "disagree": 0}, "mean_difference": -0.117, "mean_absolute_difference_as_percent_of_the_mean_size": 3.2, "mean_absolute_difference_in_changes_between_members_as_percent_of_their_mean_size": 34.2}, "r²SCAN-D4 against ωB97M-V": {"on_each_member's_sign": {"agree": 3, "disagree": 0}, "on_each_pair's_order": {"agree": 3, "disagree": 0}, "mean_difference": -0.13, "mean_absolute_difference_as_percent_of_the_mean_size": 4.0, "mean_absolute_difference_in_changes_between_members_as_percent_of_their_mean_size": 50.7}, "B2GP-PLYP-D3(BJ) against ωB97M-V": {"on_each_member's_sign": {"agree": 3, "disagree": 0}, "on_each_pair's_order": {"agree": 3, "disagree": 0}, "mean_difference": 0.0867, "mean_absolute_difference_as_percent_of_the_mean_size": 2.1, "mean_absolute_difference_in_changes_between_members_as_percent_of_their_mean_size": 12.3}, "CCSD(T) against ωB97M-V": {"on_each_member's_sign": {"agree": 2, "disagree": 0}, "on_each_pair's_order": {"agree": 1, "disagree": 0}, "mean_difference": -0.11, "mean_absolute_difference_as_percent_of_the_mean_size": 2.6, "mean_absolute_difference_in_changes_between_members_as_percent_of_their_mean_size": 18.6}}}]}